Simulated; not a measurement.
{"formula": "PdTiF6", "space_group": "R-3", "property": "Raman spectrum", "method": {"name": "harmonic modes at Γ, from force constants by displacements in r²SCAN, and Raman tensors by perturbation theory in PBEsol, with Placzek's formula for a powder's areas at 532 nm and 300 K, off resonance", "program": "The DFT code, with our own scripts for the modes, their symmetries and their areas", "known_error": "In our tests on 11 magnets with a gap, ten of them with a U, half of 62 measured Raman lines were met within 1.2%, and nine in ten within 3.8%."}, "notes": ["Strongest means of largest area. Widths aren't calculated, and a narrow line may stand taller.", "At third order the DFT code takes a magnet only in a GGA without a U, whose gap is usually far too narrow, and the response may then be several times too large. So the lines' areas, the permittivity and any longitudinal frequency are unsettled, and nothing that rests on them counts as a value.", "Only a few kinds of bond are examined in naming a mode's motion, so it may also stretch others.", "The magnetic order has less symmetry than the atoms, and the modes are averaged over its domains, so any splitting that it causes is left out.", "Scattering by magnons is left out.", "The remaining notes are on the crystal's structure and ground state.", "r²SCAN can choose the wrong magnetic order, or give one to a crystal that really has none."], "caution": "Some of these results are doubtful; see the notes after them.", "values": {"lines_allowed_by_symmetry": 6, "strongest_line_cm-1": null, "strongest_line_percent_of_area": null, "strongest_line_efficiency_1e-9_per_cm_per_sr": null, "total_efficiency_1e-9_per_cm_per_sr": null, "lines": [{"frequency_cm-1": 119, "symmetry": "Eg", "area_percent_of_strongest": null, "kinetic_energy_and_motion": "F 100%; turns TiF₆ groups"}, {"frequency_cm-1": 202, "symmetry": "Ag", "area_percent_of_strongest": null, "kinetic_energy_and_motion": "F 100%; turns TiF₆ groups"}, {"frequency_cm-1": 276, "symmetry": "Ag", "area_percent_of_strongest": null, "kinetic_energy_and_motion": "F 100%; bends TiF₆ groups"}, {"frequency_cm-1": 296, "symmetry": "Eg", "area_percent_of_strongest": null, "kinetic_energy_and_motion": "F 100%; bends TiF₆ groups"}, {"frequency_cm-1": 478, "symmetry": "Eg", "area_percent_of_strongest": null, "kinetic_energy_and_motion": "F 100%; stretches Ti–F antisymmetrically"}, {"frequency_cm-1": 626, "symmetry": "Ag", "area_percent_of_strongest": null, "kinetic_energy_and_motion": "F 100%; stretches Ti–F symmetrically"}], "optical_modes_by_where_symmetry_allows_them": {"Raman": "3Ag + 3Eg", "infrared": "4Au + 4Eu"}, "mean_electronic_permittivity_in_PBEsol": null}, "structure": {"cell": {"a": 5.152, "c": 14.113}, "sites": [["Pd", "3a", 0, 0, 0], ["Ti", "3b", 0, 0, 0.5], ["F", "18f", 0.0276, 0.3801, 0.2435]], "relaxed_in": "r²SCAN", "starting_structure": "a calculated one, made by putting other elements into a structure from the Materials Project or the Crystallography Open Database and relaxing it with the learned potential PET-OMat"}, "ground_state": {"method": "r²SCAN", "program": "dft", "energy_above_hull_meV_per_atom": 0, "magnetic_order": "antiferromagnetic"}, "notes_on_the_results": {"notes": ["By the unsettled areas, the line of largest area, at 626 cm⁻¹ and of symmetry Ag, has an efficiency of 3338 × 10⁻⁹ per cm and steradian, and 55% of the area of all the lines. Together, they have 6049 × 10⁻⁹ per cm and steradian.", "In the vibration at 626 cm⁻¹, with the largest move of an atom taken as 0.1 Å, the first-order changes of length include +0.10 Å for Ti–F (1.87 Å long) and −0.09 Å for Pd–F (2.16 Å long).", "With a least direct gap of only 1.19 eV in PBEsol, the Raman strengths are rough, and in our test a gap of 1.2 eV gave ZnO the wrong strongest line. They grow fast as a gap narrows, so any error in the gap shows in them, and a laser of 2.33 eV that is near the real gap, or above it, gives other strengths, by resonance.", "A separate calculation of its harmonic spectrum, by frozen waves, found no imaginary mode at its own wavevectors.", "The remaining notes are on the crystal's structure and ground state.", "Without a U, the gap in r²SCAN of a compound with moments on an open d shell can be several times too narrow."]}, "run_times": {"this_property": ["r²SCAN finite-difference Γ-point phonons with their ground state (16 atoms, 80 k-points, spin-polarised): 6.8 min on 16 vCPUs (AMD EPYC).", "PBEsol single point, 2 runs (16 atoms, 48 k-points, spin-polarised): 19 to 25 s each on 4 vCPUs (Intel Xeon).", "PBEsol single point (16 atoms, 196 k-points, spin-polarised): 33 s on 16 vCPUs (Intel Xeon).", "PBEsol DFPT Raman tensors and χ⁽²⁾ with their ground state (16 atoms, 60 k-points, 256-point k-mesh for the field's response in a reduced basis, spin-polarised): 76 min on 16 vCPUs (Intel Xeon).", "PBEsol single point with band energies, 2 runs (16 atoms, 196 k-points, spin-polarised): 13 s (bands at 43 k-points) and 46 s (bands at 133 k-points) on 16 vCPUs (Intel Xeon).", "Together these used 22 vCPU-hours."]}}